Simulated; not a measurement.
{"series": "Crystals in Fm-3m with 1 Ir, 1 Li and 2 X in the primitive cell (further candidates)", "what_changes": "the element X, and at times its site or the structure's type", "about": "These values are gathered from the members' own records, and the series may have further members that aren't given here. A pair of members is compared in the methods that have both. The methods disagree on it if two put it in opposite orders, each by more than any stated margin, and it's otherwise too close to tell if one is within that margin. Signs are counted likewise. A percentage is null where the mean size is within the margin. Agreement between methods doesn't show that they're right.", "quantities": [{"quantity": "the mean ρλ at 295 K, in 1e-16 Ω m²", "methods_and_checks": ["Plane-wave PAW DFT, on perfect crystals, each at its functional's own 0 K lattice."], "members": [{"member": "LiIrAl2 (space group Fm-3m)", "note": "In HSE06 the program warned of a possible lower state, with a gap or unpaired spins, though true metals can get that warning too. A search of the primitive cell found none.", "r²SCAN": 8.45, "PBEsol": 8.42, "RPBE": 8.68, "r²SCAN with spin–orbit coupling": 8.9, "LAK": 8.46, "TASK": 8.48, "HSE06": 8.45}, {"member": "LiIrGa2 (space group Fm-3m)", "note": "In HSE06 the program warned of a possible lower state, with a gap or unpaired spins, though true metals can get that warning too. A search of the primitive cell found none.", "r²SCAN": 8.28, "PBEsol": 8.07, "RPBE": 8.31, "r²SCAN with spin–orbit coupling": 8.69, "LAK": 8.44, "TASK": 8.43, "HSE06": 8.41}, {"member": "LiIrIn2 (space group Fm-3m)", "note": "In HSE06 the program warned of a possible lower state, with a gap or unpaired spins, though true metals can get that warning too. A search of the primitive cell found none.", "r²SCAN": 9.74, "PBEsol": 9.64, "RPBE": 10.1, "r²SCAN with spin–orbit coupling": 10.2, "LAK": 9.77, "TASK": 9.77, "HSE06": 9.73}], "agreement": {"margin": 0.05, "all methods": {"on_each_member's_sign": {"agree": 3, "disagree": 0}, "on_each_pair's_order": {"agree": 2, "disagree": 0, "too_close_to_tell": 1}}, "PBEsol against r²SCAN": {"on_each_member's_sign": {"agree": 3, "disagree": 0}, "on_each_pair's_order": {"agree": 3, "disagree": 0}, "mean_difference": -0.113, "mean_absolute_difference_as_percent_of_the_mean_size": 1.3, "mean_absolute_difference_in_changes_between_members_as_percent_of_their_mean_size": 12.3}, "RPBE against r²SCAN": {"on_each_member's_sign": {"agree": 3, "disagree": 0}, "on_each_pair's_order": {"agree": 3, "disagree": 0}, "mean_difference": 0.207, "mean_absolute_difference_as_percent_of_the_mean_size": 2.3, "mean_absolute_difference_in_changes_between_members_as_percent_of_their_mean_size": 22.6}, "r²SCAN with spin–orbit coupling against r²SCAN": {"on_each_member's_sign": {"agree": 3, "disagree": 0}, "on_each_pair's_order": {"agree": 3, "disagree": 0}, "mean_difference": 0.44, "mean_absolute_difference_as_percent_of_the_mean_size": 5.0, "mean_absolute_difference_in_changes_between_members_as_percent_of_their_mean_size": 3.4}, "LAK against r²SCAN": {"on_each_member's_sign": {"agree": 3, "disagree": 0}, "on_each_pair's_order": {"agree": 2, "disagree": 0, "too_close_to_tell": 1}, "mean_difference": 0.0667, "mean_absolute_difference_as_percent_of_the_mean_size": 0.8, "mean_absolute_difference_in_changes_between_members_as_percent_of_their_mean_size": 10.3}, "TASK against r²SCAN": {"on_each_member's_sign": {"agree": 3, "disagree": 0}, "on_each_pair's_order": {"agree": 2, "disagree": 0, "too_close_to_tell": 1}, "mean_difference": 0.07, "mean_absolute_difference_as_percent_of_the_mean_size": 0.8, "mean_absolute_difference_in_changes_between_members_as_percent_of_their_mean_size": 8.2}, "HSE06 against r²SCAN": {"on_each_member's_sign": {"agree": 3, "disagree": 0}, "on_each_pair's_order": {"agree": 2, "disagree": 0, "too_close_to_tell": 1}, "mean_difference": 0.04, "mean_absolute_difference_as_percent_of_the_mean_size": 0.5, "mean_absolute_difference_in_changes_between_members_as_percent_of_their_mean_size": 9.6}}}, {"quantity": "the bulk's mean phonon-limited resistivity at 295 K, in µΩ cm", "methods_and_checks": ["Plane-wave PAW DFT, on perfect crystals, each at its functional's own 0 K lattice. The linearised Boltzmann equation was solved with harmonic phonons and their couplings from density-functional perturbation theory. It leaves out thermal expansion, anharmonicity, defects, and scattering by other electrons or by spins. A mean resistivity is that of the mean conductivity. A mean free path is the Fermi surface's ρλ over the resistivity, unless it's weighted by the current. This method missed its lab check. At room temperature the main method differed from the measured phonon-limited resistivities of 10 compounds by a factor of 1.6 on average (7 too low). Studies of one compound can differ by 70%. It differed from 16 less certain values, most of which include defects' resistance, by a factor of 1.9 on average (15 too low)."], "members": [{"member": "LiIrAl2 (space group Fm-3m)", "r²SCAN": 9.72, "PBEsol": 9.44, "RPBE": 10.4, "r²SCAN with spin–orbit coupling": 11.1}, {"member": "LiIrGa2 (space group Fm-3m)", "r²SCAN": 17.5, "PBEsol": 16.7, "RPBE": 20.0, "r²SCAN with spin–orbit coupling": 19.5}, {"member": "LiIrIn2 (space group Fm-3m)", "r²SCAN": 8.98, "PBEsol": 8.75, "RPBE": 10.7, "r²SCAN with spin–orbit coupling": 10.5}], "agreement": {"margin": 0.05, "all methods": {"on_each_member's_sign": {"agree": 3, "disagree": 0}, "on_each_pair's_order": {"agree": 2, "disagree": 1}}, "PBEsol against r²SCAN": {"on_each_member's_sign": {"agree": 3, "disagree": 0}, "on_each_pair's_order": {"agree": 3, "disagree": 0}, "mean_difference": -0.437, "mean_absolute_difference_as_percent_of_the_mean_size": 3.6, "mean_absolute_difference_in_changes_between_members_as_percent_of_their_mean_size": 6.7}, "RPBE against r²SCAN": {"on_each_member's_sign": {"agree": 3, "disagree": 0}, "on_each_pair's_order": {"agree": 2, "disagree": 1}, "mean_difference": 1.63, "mean_absolute_difference_as_percent_of_the_mean_size": 13.5, "mean_absolute_difference_in_changes_between_members_as_percent_of_their_mean_size": 21.4}, "r²SCAN with spin–orbit coupling against r²SCAN": {"on_each_member's_sign": {"agree": 3, "disagree": 0}, "on_each_pair's_order": {"agree": 3, "disagree": 0}, "mean_difference": 1.63, "mean_absolute_difference_as_percent_of_the_mean_size": 13.5, "mean_absolute_difference_in_changes_between_members_as_percent_of_their_mean_size": 7.3}}}, {"quantity": "the mean resistivity of a 10 nm square line with diffuse walls at 295 K, in µΩ cm", "methods_and_checks": ["Plane-wave PAW DFT, on perfect crystals, each at its functional's own 0 K lattice. Each film or square line is a flawless single crystal at 295 K, with the bulk's bands, and with walls that are assumed to scatter every electron diffusely. Grain boundaries, liners, surface states and confinement are left out, so the narrowest widths only show that model's limit. It's solved in the relaxation-time approximation, in which each state takes the transport time of the nearest patch of the Fermi surface in the bulk's full Boltzmann solution for scattering by phonons. A mean is over 192 evenly spread orientations, as for long grains in series. This model passed its lab check on elemental metals' films. With diffuse faces the main method differed from 16 measured rises in resistivity of thin single-crystal films, of 6 elemental metals and nearly all from one laboratory, by 39% on average (12 too low), where our limit for passing is 50%, and gave about half of the one magnet's. It differed from 12 less certain values by a factor of 1.5 on average. An earlier study of this model missed a stricter limit on more films. Lines are unchecked. No compound has a firm check."], "members": [{"member": "LiIrAl2 (space group Fm-3m)", "r²SCAN": 18.1, "PBEsol": 17.8, "RPBE": 18.9, "r²SCAN with spin–orbit coupling": 19.9}, {"member": "LiIrGa2 (space group Fm-3m)", "r²SCAN": 25.4, "PBEsol": 24.3, "RPBE": 27.7, "r²SCAN with spin–orbit coupling": 27.7}, {"member": "LiIrIn2 (space group Fm-3m)", "r²SCAN": 18.4, "PBEsol": 18.0, "RPBE": 20.4, "r²SCAN with spin–orbit coupling": 20.3}], "agreement": {"margin": 0.2, "all methods": {"on_each_member's_sign": {"agree": 3, "disagree": 0}, "on_each_pair's_order": {"agree": 2, "disagree": 0, "too_close_to_tell": 1}}, "PBEsol against r²SCAN": {"on_each_member's_sign": {"agree": 3, "disagree": 0}, "on_each_pair's_order": {"agree": 2, "disagree": 0, "too_close_to_tell": 1}, "mean_difference": -0.6, "mean_absolute_difference_as_percent_of_the_mean_size": 2.9, "mean_absolute_difference_in_changes_between_members_as_percent_of_their_mean_size": 11.0}, "RPBE against r²SCAN": {"on_each_member's_sign": {"agree": 3, "disagree": 0}, "on_each_pair's_order": {"agree": 3, "disagree": 0}, "mean_difference": 1.7, "mean_absolute_difference_as_percent_of_the_mean_size": 8.2, "mean_absolute_difference_in_changes_between_members_as_percent_of_their_mean_size": 20.5}, "r²SCAN with spin–orbit coupling against r²SCAN": {"on_each_member's_sign": {"agree": 3, "disagree": 0}, "on_each_pair's_order": {"agree": 3, "disagree": 0}, "mean_difference": 2.0, "mean_absolute_difference_as_percent_of_the_mean_size": 9.7, "mean_absolute_difference_in_changes_between_members_as_percent_of_their_mean_size": 6.8}}}]}